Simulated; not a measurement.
{"formula": "TiBe", "space_group": "Pm-3m", "property": "Seebeck coefficient against doping and temperature", "of": {"carriers": "holes"}, "method": {"name": "Boltzmann equation at a constant relaxation time, on r²SCAN's bands with spin–orbit coupling", "program": "The DFT code and BoltzTraP2 26.3.1", "known_error": "In our tests on six undoped semimetals at 300 K, it had the wrong sign in four, and missed the measured coefficients by 9 to 177 μV/K. In later tests with the DFT code on ScAs and WSi₂, whose bands overlap by over 1 eV, it had the right signs, and missed their small coefficients by up to 7 μV/K. Our only test on a doped crystal whose bands overlap by over 0.1 eV in r²SCAN was Cu₃SbSe₄, which is really a semiconductor, and there it missed measured coefficients by up to 340 μV/K."}, "notes": ["BoltzTraP2 interpolated the bands from 700 k-points that symmetry leaves distinct, and misses further points near the edges by about 1 meV.", "Each mass is that of one parabolic band with as many holes and the same conductivity or Seebeck coefficient. Those are of the holes alone, and count the undoped crystal's own among them.", "While one sign of carrier conducts, the coefficient depends on how the relaxation time changes with energy, and not on its length. The second set of values has scattering in proportion to the density of states, which in doped crystals missed measurements by more, nearly always falling short, and sometimes had the wrong sign. Among undoped semimetals it had the measured sign in CoSi, NbP, NbAs, TaAs and ScAs, but on r²SCAN's bands not in Fe₂VAl.", "Doping only moves the Fermi level in the static crystal's bands, which is crude at 10²¹ per cm³. Phonon drag and polarons are left out, and whether the crystal can be so doped or so heated isn't calculated."], "caution": "Some of these results are doubtful; see the notes after them.", "values": {"net_doping_per_cm3": [1e+18, 1e+19, 1e+20, 1e+21], "seebeck_coefficient_microvolt_per_K": {"300 K": [24, 24, 24, 21], "600 K": [29, 29, 30, 34], "900 K": [19, 19, 20, 31]}, "seebeck_coefficient_with_scattering_by_density_of_states_microvolt_per_K": {"300 K": [-12, -12, -12, -11], "600 K": [-13, -13, -14, -16], "900 K": [-8, -8, -9, -12]}, "conductivity_over_relaxation_time_1e18_per_ohm_m_s": {"300 K": [120, 120, 120, 140], "600 K": [120, 120, 120, 140], "900 K": [130, 130, 140, 140]}, "undoped_seebeck_coefficient_microvolt_per_K": {"300 K": 24, "600 K": 29, "900 K": 19}, "undoped_seebeck_coefficient_with_scattering_by_density_of_states_microvolt_per_K": {"300 K": -12, "600 K": -13, "900 K": -8}, "undoped_conductivity_over_relaxation_time_1e18_per_ohm_m_s": {"300 K": 120, "600 K": 120, "900 K": 130}, "undoped_carriers_of_each_sign_per_cm3": {"300 K": 9.9e+20, "600 K": 1.2e+21, "900 K": 1.5e+21}, "fermi_level_below_the_valence_band_top_eV": {"300 K": [0.13, 0.13, 0.14, 0.18], "600 K": [0.12, 0.12, 0.13, 0.17], "900 K": [0.11, 0.11, 0.11, 0.15]}, "conductivity_mass_in_electron_masses": {"300 K": [0.41, 0.41, 0.42, 0.53], "600 K": [0.51, 0.51, 0.52, 0.61], "900 K": [0.66, 0.66, 0.66, 0.73]}, "seebeck_mass_in_electron_masses": {"300 K": [2.0, 2.0, 2.0, 2.1], "600 K": [2.2, 2.2, 2.2, 2.3], "900 K": [2.4, 2.4, 2.4, 2.4]}, "highest_power_factor_over_relaxation_time_1e10_W_per_m_K2_s": {"300 K": 6.9, "600 K": 16, "900 K": 14}, "doping_at_that_power_factor_per_cm3": {"300 K": 1e+17, "600 K": 1e+21, "900 K": 1e+21}, "seebeck_coefficient_at_that_power_factor_microvolt_per_K": {"300 K": 24, "600 K": 34, "900 K": 31}, "overlap_of_these_bands_eV": 0.64}, "structure": {"cell": {"a": 2.928}, "sites": [["Ti", "1a", 0, 0, 0], ["Be", "1b", 0.5, 0.5, 0.5]], "relaxed_in": "r²SCAN", "starting_structure": "a calculated one from the Materials Project"}, "ground_state": {"method": "r²SCAN", "program": "dft", "energy_above_hull_meV_per_atom": 27, "magnetic_order": "none"}, "notes_on_the_results": {"notes": ["The undoped crystal's own electrons and holes change the coefficient by 10 μV/K or more up to 10²¹ per cm³ at 300 K, up to 10²¹ at 600 K and up to 10²¹ at 900 K, and the second set's often at heavier doping and lower temperature too. Those values hang on the overlap, and on giving electrons and holes the same relaxation time. HSE06 gives these bands no gap.", "The bands have an overlap of 0.64 eV, against an overlap of 0.66 eV without spin–orbit coupling. A narrow gap or an overlap can change much with the method, and these results with it.", "Within 0.3 eV of their top, the valence bands have maxima at a point near k = (0.5, 0.23, 0.01) (12 valleys). Here k is in the reciprocal axes of the conventional cell. Valleys with a barrier of under 15 meV between them count as one.", "If the real crystal has a gap, even HSE06 may leave it too narrow or closed, since the structure was relaxed without one, which can move the bonds that set it.", "The undoped values hang on the overlap, and the coefficient above all on the assumption that electrons and holes have the same relaxation time. At 300, 600 and 900 K the two sets disagree even in its sign, so the bands alone don't settle it.", "The highest power factor is sought among the dopings of 10¹⁷ to 10²¹ per cm³ that give the coefficient the carriers' own sign, and leave the Fermi level within 0.5 eV of the overlap. At 300, 600 and 900 K it is still rising at one of those limits. At 300, 600 and 900 K its coefficient is under 100 μV/K in size, so the carriers' own conduction of heat would leave a poor thermoelectric."]}, "run_times": {"this_property": ["r²SCAN+SOC single point with band energies, 4 runs (2 atoms, 2,048 k-points): from 6 s (bands at 70 k-points) to 15 s (bands at 211 k-points) on 4 vCPUs, summing to 36 s.", "BoltzTraP2, band interpolation and Boltzmann transport (2 atoms, 4 bands, 700 irreducible k-points): 63 s on 4 vCPUs (Intel Xeon).", "BoltzTraP2, band interpolation and search for valleys (2 atoms, 4 bands, 700 irreducible k-points): 61 s on 4 vCPUs (Intel Xeon).", "Together these used 11 vCPU-minutes."]}}